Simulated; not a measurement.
{"formula": "Y3SbO7", "space_group": "Cmcm", "property": "refractive index and optical absorption", "method": {"name": "r²SCAN by independent particles, moved to HSE06's gap, without excitons, local fields, phonons or spin–orbit coupling", "program": "dft", "known_error": "In our tests on 54 crystals with direct gaps over 1.2 eV, it missed the refractive index measured below the gap by 3% on average, while Abbe numbers were about a quarter too high, and absorption near the edge was often only half the measured."}, "notes": ["If p, d or f levels of Sb form a band edge, spin–orbit coupling mixes them, which can brighten a weak or forbidden transition, though not one that parity forbids, and can shrink the spread between polarisations.", "The remaining notes are on the crystal's structure and ground state.", "The gap in r²SCAN is typically 20 to 30% too narrow, by our tests."], "caution": "The crystal's structure or ground state is in some doubt; see the notes after the results.", "values": {"refractive_index_at_long_wavelengths": 1.92, "electronic_permittivity": 3.68, "refractive_index_at_589_nm": 1.95, "refractive_index_at_589_nm_by_polarisation": {"along a": 1.95, "along b": 1.95, "along c": 1.94}, "birefringence_at_long_wavelengths": 0.009, "birefringence_at_589_nm": 0.01, "abbe_number": 46, "onset_of_direct_absorption_at_1_per_μm_eV": 5.34, "onset_above_band_gap_eV": 0.48, "onset_of_direct_absorption_at_10_per_μm_eV": 6.07, "direct_absorption_at_589_nm_per_μm": 0, "efficiency_of_an_ideal_solar_cell_0.5_μm_thick_by_direct_absorption_percent": 0.0}, "structure": {"cell": {"a": 7.421, "b": 10.495, "c": 7.462}, "sites": [["Y", "4a", 0, 0, 0], ["Y", "8g", 0.2343, 0.2657, 0.25], ["Sb", "4b", 0, 0.5, 0], ["O", "4c", 0, 0.1377, 0.25], ["O", "4c", 0, 0.4321, 0.25], ["O", "4c", 0, 0.8704, 0.25], ["O", "16h", 0.196, 0.3755, 0.53]], "relaxed_in": "r²SCAN", "starting_structure": "a calculated one from the Materials Project"}, "ground_state": {"method": "r²SCAN", "program": "dft", "energy_above_hull_meV_per_atom": 0, "magnetic_order": "none"}, "notes_on_the_results": {"notes": ["Every transition is moved up by 1.02 eV, which makes the least direct gap 5.12 eV, as in HSE06. The band gap in HSE06 is 4.86 eV, and without phonons nothing is absorbed between the two.", "The transition across r²SCAN's least direct gap, at Γ, is forbidden or nearly so: its Kane energy 2|p|²/m is under 0.01 eV. The first transition at that point whose mean Kane energy is 1 eV or more lies 0.26 eV higher.", "Some polarisation reaches 1 per μm at 5.24 eV, and at 5.47 eV all of them do, a spread of 0.23 eV. By axis, it is first reached at 5.24 eV along a, 5.47 eV along b and 5.38 eV along c.", "Up to 12 eV, the mean ε₂, smoothed, has a peak of 6.1 at 10.7 eV.", "The onsets share the error of HSE06's gap. In our tests on crystals other than halides to which it gave 4 to 6 eV, HSE06 missed 14 measured band gaps by 0.4 eV on average, nearly always too narrow, and 28 edges of absorption by as much, either way.", "The remaining notes are on the crystal's structure and ground state.", "Learned potentials relaxed some other structures of this formula and put them higher, and DFT didn't calculate them, so one may still be lower."]}, "run_times": {"this_property": ["HSE06 single point with band energies (22 atoms, 3×3×3 k-mesh, bands at 1 k-point): 28 s on 16 vCPUs (AMD EPYC).", "r²SCAN single point with independent-particle optics, 2 runs (22 atoms, 60 k-points): 13 s (1 k-point for the optics, 68 empty bands) and 5.5 min (94 empty bands) on 4 vCPUs (AMD EPYC).", "Together these used 30 vCPU-minutes."]}}